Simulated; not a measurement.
{"formula": "C14H8Cu2N6O", "space_group": "C2/c", "property": "vacancy", "of": {"defect": "H vacancy", "site": ["H", "8f", 0.209, 0.1244, 0.8036], "charge": 0}, "method": {"name": "r²SCAN+rVV10 supercell, relaxed in a fixed cell", "program": "dft", "known_error": "In 25 pure metals the vacancy's energy was 0.3 eV from the measured one on average and up to 1.1 eV off, and five vacancies other than O's in compounds with a gap were 0.2 to 1.1 eV too low; no alloy or metallic compound was checked, and of magnetic compounds only two oxides, whose O vacancies were 0.3 and 0.9 eV too high."}, "notes": ["It is in a supercell of 124 atoms that repeats every 9.6 Å.", "In the compound the chemical potential of H is at most its element's, and wherever it is lower, the vacancy costs less by as much.", "Only the neutral defect was calculated, though in a crystal with a gap a charged one may cost less.", "An element's sites are numbered in the order in which the structure lists them.", "The remaining notes are on the crystal's structure and ground state.", "r²SCAN+rVV10 puts Cu's and Ag's filled d levels too high, so such a compound's gap is typically 0.6 to 1.1 eV too narrow, and can close."], "structure": {"cell": {"a": 9.617, "b": 15.542, "c": 9.269, "beta": 108.59}, "sites": [["Cu", "8f", 0.2116, 0.0508, 0.1653], ["C", "8f", 0.0065, 0.2029, 0.4224], ["C", "8f", 0.0482, 0.289, 0.4387], ["C", "8f", 0.0583, 0.3527, 0.1047], ["C", "8f", 0.1155, 0.2908, 0.7831], ["C", "8f", 0.2055, 0.004, 0.4858], ["C", "8f", 0.2043, 0.3282, 0.1619], ["C", "8f", 0.2361, 0.2408, 0.1701], ["O", "4e", 0, 0.7636, 0.25], ["N", "8f", 0.0754, 0.3713, 0.7713], ["N", "8f", 0.1337, 0.1781, 0.1306], ["N", "8f", 0.2067, 0.026, 0.3654], ["H", "8f", 0.0287, 0.4203, 0.0939], ["H", "8f", 0.0862, 0.1511, 0.4526], ["H", "8f", 0.163, 0.3066, 0.4843], ["H", "8f", 0.209, 0.1244, 0.8036]], "relaxed_in": "r²SCAN+rVV10", "starting_structure": "a measured one from the Crystallography Open Database"}, "values": {"formation_energy_with_its_atom_put_in_its_element_eV": 2.44, "the_same_with_no_atom_moved_eV": 2.78, "element_as": "H₂ molecules", "change_of_net_moment_muB": 1.0}, "ground_state": {"method": "r²SCAN+rVV10", "program": "dft", "energy_above_hull_meV_per_atom": 292, "magnetic_order": "none"}, "notes_on_the_results": {"notes": ["Of the sites that DFT relaxed, the cheapest is H4.", "Relaxing moves the nearest atom, C, by 0.06 Å inwards. That counts only the distance from the site, and the whole move is up to 0.48 Å. The distances that shorten by 0.4 Å or more, to under 3.6 Å, are 1 C–Cu from 3.79 to 2.01 Å, 1 C–Cu from 3.99 to 2.80 Å, 1 C–Cu from 5.03 to 3.18 Å, 1 Cu–H from 3.43 to 2.79 Å, 1 Cu–O from 5.07 to 3.48 Å, 1 Cu–H from 3.70 to 3.06 Å and 4 more, which may include new bonds. One further Cu atom moves by 1.5 Å.", "The crystal's gap in r²SCAN+rVV10 is 0.80 eV, and the vacancy leaves 1.0 empty states in it, about 0.4 eV above the valence band.", "A learned potential (PET-OMat) gave DFT its first guesses, and found no other low minimum by pushing the atoms around this vacancy. From the undistorted crystal, DFT reached the same energy. Also relaxed: H2, 0.10 eV higher (its largest move is Cu's 0.12 Å); H3, 0.21 eV higher (its largest move is H's 0.17 Å); H1, 0.31 eV higher (its largest move is C's 0.06 Å).", "The remaining notes are on the crystal's structure and ground state.", "Its volume ends 5% smaller than in the measured structure from which it began. The calculation leaves out thermal and zero-point expansion."]}, "run_times": {"this_property": ["The learned potential PET-OMat, relaxations of a supercell with a vacancy (123 atoms, 4 defect positions): 6.1 min on 16 vCPUs (AMD EPYC).", "r²SCAN+rVV10 relaxation in a fixed cell, 13 runs (9 k-points): from 50 s (123 atoms, 8 steps) to 4.8 min (123 atoms, spin-polarised, 7 steps) on 16 vCPUs, summing to 25 min.", "r²SCAN+rVV10 single point, 21 runs: from 12 s (62 atoms, 18 k-points) to 3.9 min (123 atoms, 30 k-points, spin-polarised) on 16 vCPUs, summing to 24 min.", "Together these used 15 vCPU-hours.", "Its runs, timed or not, include those on the perfect crystal, but not any shared ones behind its element's energy."]}}